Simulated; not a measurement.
{"formula": "PuBr3F", "space_group": "P1", "property": "relaxed structure and formation energy", "method": {"name": "r²SCAN+rVV10", "program": "dft", "known_error": "On compounds of Pa to Cm in our tests, with or without rVV10, it missed over 50 measured formation enthalpies by 0.07 to 0.08 eV per atom and 147 volumes by 2.2% on average."}, "notes": ["The values with spin–orbit coupling rest on a further run, with no atom moved and the spins started along c. All the others leave it out. With Pa to Cm we haven't tested the coupling's effect on the formation energy against measurement, and it can differ much between functionals and between programs.", "The hull is built from a list of measured and predicted phases of these elements, in the same method. Most of those were relaxed by a learned potential and then loosely by DFT, which in a few left the potential's cell as it was.", "In our tests the cohesive energies of Th to Cm missed by up to 1 eV per atom.", "The density takes Pu's mass number as 244.", "A label such as Pu1 counts that element's sites, in the structure's order.", "The formation energy is relative to distorted δ-Pu (not its usual form, antiferromagnetic in r²SCAN+rVV10, unlike the real metal), solid Br₂ and F₂ molecules.", "Our list of phases has no other structure of this formula, so none was compared.", "A partly filled 5f shell has several states in r²SCAN, and a calculation can end in one that is up to 0.1 eV per atom above the lowest, with another gap and another ranking of the magnetic orders.", "The moments on plutonium are the spins alone, without the orbital moment, which opposes the spin and is usually as large or larger. The real moments on plutonium, and their order, may be quite different, or they may vanish.", "Plutonium has no stable isotope, so this crystal is radioactive.", "r²SCAN+rVV10 can choose the wrong magnetic order, or give one to a crystal that really has none."], "caution": "Some of these results are doubtful; see the notes after them.", "structure": {"cell": {"a": 7.471, "b": 7.47, "c": 6.813, "alpha": 112.31, "beta": 92.28, "gamma": 115.48}, "sites": [["Pu", "1a", 0, 0, 0], ["Pu", "1a", 0.5195, 0.0656, 0.8185], ["Br", "1a", 0.1449, 0.7017, 0.8034], ["Br", "1a", 0.2193, 0.203, 0.7475], ["Br", "1a", 0.3981, 0.2459, 0.2515], ["Br", "1a", 0.3884, 0.8093, 0.3887], ["Br", "1a", 0.824, 0.7731, 0.22], ["Br", "1a", 0.8781, 0.3088, 0.2077], ["F", "1a", 0.7035, 0.8821, 0.7875], ["F", "1a", 0.7199, 0.3076, 0.7522]], "relaxed_in": "r²SCAN+rVV10", "before_relaxation": {"source": "a calculated one from the Alexandria database", "space_group": "P1", "cell": {"a": 7.395, "b": 7.937, "c": 8.143, "alpha": 108.53, "beta": 93.1, "gamma": 113.58}, "sites": [["Pu", "1a", 0, 0, 0], ["Pu", "1a", 0.4689, 0.0258, 0.7921], ["Br", "1a", 0.1019, 0.7011, 0.7798], ["Br", "1a", 0.1783, 0.1746, 0.7559], ["Br", "1a", 0.4197, 0.158, 0.1487], ["Br", "1a", 0.4311, 0.8562, 0.4448], ["Br", "1a", 0.8701, 0.7975, 0.2076], ["Br", "1a", 0.9954, 0.3247, 0.2246], ["F", "1a", 0.6897, 0.9114, 0.8556], ["F", "1a", 0.7015, 0.2817, 0.8101]]}}, "values": {"formation_energy_eV_per_atom": -2.063, "energy_above_hull_meV_per_atom": 118, "cohesive_energy_eV_per_atom": 3.87, "band_gap_eV": 0.69, "gap_is_direct": false, "least_direct_gap_eV": 0.73, "density_g_per_cm3": 5.42, "volume_Å3_per_atom": 30.8, "magnetic_order": "ferromagnetic", "kind_of_order_is_decided_in_this_method": false, "net_moment_μB_per_formula_unit": 4.0, "formation_energy_with_spin_orbit_eV_per_atom": -2.08, "band_gap_with_spin_orbit_eV": 0.65, "dimensions_of_bonding": 1, "is_polar": true, "nearest_neighbours_Å": {"Pu–F": 2.01, "Pu–Br": 2.65}, "neighbours": {"Pu1": "1 F at 2.21 Å and 5 Br at 2.65 to 2.83 Å [PuFBr₅ octahedron, angles 75 to 108°]", "Pu2": "2 F at 2.01 and 2.29 Å (97° apart) and 5 Br at 2.66 to 3.10 Å", "Br1, Br2, Br3 and Br6": "2 Pu at 2.75 to 3.10 Å (86 to 89° apart)", "Br4 and Br5": "1 Pu at 2.65 to 2.66 Å", "F1": "2 Pu at 2.21 and 2.29 Å (128° apart)", "F2": "1 Pu at 2.01 Å"}, "lowest_mixture_of_other_formulas": [{"formula": "PuBr4", "space_group": "C2/c", "share_of_atoms": 0.667, "formation_energy_eV_per_atom": -1.583, "structure_is_by_analogy": true}, {"formula": "PuF3", "space_group": "P6_3cm", "share_of_atoms": 0.267, "formation_energy_eV_per_atom": -4.221, "structure_is_by_analogy": true}, {"formula": "Br2", "share_of_atoms": 0.067}], "energy_above_that_mixture_meV_per_atom": 118}, "notes_on_the_results": {"notes": ["DFT reaches this structure both by itself and after a learned potential has taken the relaxation's first steps. No distortion of lower symmetry was looked for, except any that an order of spins or orbitals brings, so the crystal may be unstable against one.", "Another state ties with parallel spins, which are shown by convention.", "The lowest orders that were compared lie within 1 meV per magnetic atom of each other, so in this method the crystal would order only below about 10 K, if at all, unless other pairs of spins couple more strongly.", "The crystal's relaxation moved far from the starting structure.", "Through its 5 Br and 1 F, Pu1 shares a face with 1 Pu, and an edge with 1 Pu. Through its 5 Br and 2 F, Pu2 shares a face with 1 Pu, and an edge with 1 Pu.", "The strongest bonds, judged by their lengths, form chains, and the shortest contact between those is Br–F at 3.16 Å.", "The magnetic order is undecided, since the lowest states are too close to rank with confidence.", "The gap depends on the order: in r²SCAN+rVV10 and on the same k-points, another state, with opposed spins and no net moment, has a gap that is 0.09 eV wider.", "The band gap is indirect, from the zone-boundary point k = (0, 0.5, 0) to the zone-boundary point k = (0.5, 0, −0.5). Both edges of the gap belong to the majority spin. The least direct gap within one spin lies at the zone-boundary point k = (0, 0.5, 0). r²SCAN puts the filled 5f levels of plutonium too high and the empty ones too low, so the real gap may be much wider than r²SCAN's, as it was by 1.5 to 2 eV in our tests of three dioxides. Here k is in the reciprocal axes of the conventional cell."]}, "run_times": {"relaxation_and_ground_state": ["The learned potential PET-OMat, first guess at the structure, which DFT may not use (10 atoms): 7 s on 4 vCPUs (AMD EPYC).", "r²SCAN+rVV10 single point, 29 runs (spin-polarised): from 25 s (20 atoms, 24 k-points, light settings) to 11 min (10 atoms, 192 k-points) on 16 vCPUs, summing to 69 min.", "r²SCAN+rVV10 relaxation, 7 runs (spin-polarised): from 3.3 min (10 atoms, 36 k-points, 2 steps) to 37 min (10 atoms, 48 k-points, 29 steps) on 16 vCPUs, summing to 88 min.", "r²SCAN+rVV10 relaxation (10 atoms, 150 k-points, spin-polarised, 2 steps): 6.3 min on 32 vCPUs (Intel Xeon).", "r²SCAN+rVV10 relaxation, with its SCF unconverged, 2 runs (10 atoms, spin-polarised): 3.8 min (64 k-points) and 7.1 min (150 k-points) on 16 vCPUs (Intel Xeon).", "r²SCAN+rVV10 single point with band energies, 3 runs (10 atoms, spin-polarised): from 1.8 min (48 k-points, bands at 16 k-points) to 9.2 min (150 k-points, bands at 59 k-points) on 16 vCPUs, summing to 14 min.", "r²SCAN+rVV10+SOC single point with band energies (10 atoms, 48 k-points, bands at 16 k-points): 9.8 min on 16 vCPUs (Intel Xeon).", "Together these used 55 vCPU-hours."]}}